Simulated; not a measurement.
{"formula": "CePtSb", "space_group": "F-43m", "property": "Mössbauer parameters", "of": {"nucleus": "121Sb"}, "method": {"name": "r²SCAN+rVV10", "program": "dft", "known_error": "In our tests its isomer shifts missed 16 measured ones by 0.5 mm/s on average, and its quadrupole couplings missed 83 measured ones of various elements, three of them Sb's, by 10% in the median."}, "notes": ["The parameters are for atoms at rest. Velocities are for the γ ray of 37.13 keV.", "The hyperfine field rests on the calculated magnetic order, leaves out its orbital and dipolar parts, and isn't given as a value. At Sb in Pd₂MnSb it was 15% too large (Phys. Rev. C 13, OSTI 7362589).", "The isomer shift is against InSb, from the density at the nucleus by a straight line that is fitted to the measured shifts of 16 sites. In our tests that line put InSb itself at +0.47 mm/s, and not at zero. How well it ranks similar crystals hasn't been tested.", "The values leave out spin–orbit coupling.", "The remaining notes are on the crystal's structure and ground state.", "r²SCAN leaves the 4f electron of trivalent Ce at the Fermi level, which can make an insulator a metal. A partly filled 4f shell has several states in r²SCAN, and a calculation can end in one that is up to 0.1 eV per atom above the lowest.", "r²SCAN+rVV10 can choose the wrong magnetic order, or give one to a crystal that really has none."], "caution": "The crystal's structure or ground state is in some doubt; see the notes after the results.", "values": {"sites": {"Sb": {"isomer_shift_mm_per_s": 0.84, "quadrupole_coupling_mm_per_s": 0, "contact_hyperfine_field_T": null}}}, "structure": {"cell": {"a": 6.729}, "sites": [["Ce", "4a", 0, 0, 0], ["Pt", "4c", 0.25, 0.25, 0.25], ["Sb", "4b", 0.5, 0.5, 0.5]], "relaxed_in": "r²SCAN+rVV10", "starting_structure": "a calculated one, made by putting other elements into a structure from the Materials Project or the Crystallography Open Database and relaxing it with the learned potential PET-OMat"}, "ground_state": {"method": "r²SCAN+rVV10", "program": "dft", "energy_above_hull_meV_per_atom": 14, "magnetic_order": "ferromagnetic", "kind_of_order_is_decided_in_this_method": false}, "notes_on_the_results": {"notes": ["At Sb the calculation gives a contact hyperfine field of −0.4 T, counted as positive along the crystal's net spin moment.", "By Löwdin's projections, Sb's valence shell holds 1.57 s and 3.61 p electrons. These counts move charge from anions to cations, so they compare only between sites with like neighbours, and to about 0.03 electron. In a few test crystals an s electron was worth about −19 mm/s of shift, and a p electron +1.", "The remaining notes are on the crystal's structure and ground state.", "The crystal lies 14 meV per atom above another structure of this formula, one built by analogy with a form of NdPtSb, in space group P6_3mc.", "The magnetic order is undecided, since the lowest states are too close to rank with confidence.", "The gap depends on the order: in r²SCAN+rVV10 and on the same k-points, another state, with opposed spins and no net moment, has a gap that is 0.09 eV wider.", "In our tests on intermetallic compounds and pnictides of trivalent Ce, HSE06 closed so narrow a gap in about half, and widened it in most others. So the gap in r²SCAN+rVV10 can be too wide as well as too narrow, and the crystal may be a metal."]}, "run_times": {"this_property": ["r²SCAN+rVV10 single point with electric field gradients (3 atoms, 8×8×8 k-mesh, spin-polarised): 89 s on 4 vCPUs (Intel Xeon).", "r²SCAN+rVV10 single point (3 atoms, 8×8×8 k-mesh, spin-polarised): 45 s on 4 vCPUs (Intel Xeon).", "Together these used 8.9 vCPU-minutes."]}}